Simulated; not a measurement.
{"formula": "V4C2SbAs", "space_group": "P-6m2", "property": "altermagnetism and spin splitting", "method": {"name": "r²SCAN", "program": "dft", "known_error": "Its classing of a given order agreed with a second analysis for all 137 antiferromagnets in our tests, so it is as sure as the calculated order and structure."}, "notes": ["In the calculated order, spins are parallel out to 6.97 Å, and opposed in all of the V2–V2 pairs at 7.57 Å and in none at 7.64 Å. An element's sites are numbered as they come in the structure. The real crystal's pattern can be another.", "The values leave out spin–orbit coupling.", "The remaining notes are on the crystal's structure and ground state.", "r²SCAN can give a metal moments that are too large, or that the real one lacks, and can choose the wrong order."], "caution": "The crystal's structure or ground state is in some doubt; see the notes after the results.", "structure": {"cell": {"a": 3.132, "c": 11.938}, "sites": [["V", "2g", 0, 0, 0.3525], ["V", "2h", "1/3", "2/3", 0.183], ["C", "2i", "2/3", "1/3", 0.2642], ["Sb", "1a", 0, 0, 0], ["As", "1d", "1/3", "2/3", 0.5]], "relaxed_in": "r²SCAN", "starting_structure": "a calculated one from the Open Quantum Materials Database"}, "values": {"is_altermagnet": false, "largest_spin_moment_within_a_sphere_μB": 0.66}, "ground_state": {"method": "r²SCAN", "program": "dft", "energy_above_hull_meV_per_atom": 84, "magnetic_order": "antiferromagnetic", "kind_of_order_is_decided_in_this_method": false}, "notes_on_the_results": {"notes": ["It isn't an altermagnet, since a translation takes one spin's atoms to the other's, which makes the two spins' bands the same at every k-point. None of the orders that were searched is one.", "The remaining notes are on the crystal's structure and ground state.", "The magnetic order is undecided, since the lowest states are too close to rank with confidence."]}}